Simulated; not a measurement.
{"formula": "AgScSeS", "space_group": "R3m", "property": "second-order optical susceptibility", "method": {"name": "r²SCAN perturbation theory to third order, for the electrons at low frequency with the ions held", "program": "The DFT code, with our own scripts for the figures over directions", "known_error": "In our tests on CdTe, ZnGeP₂, GaAs and ZnO, whose gaps in r²SCAN are under 1.5 eV, the largest entries were 1.2, 1.2, 1.35 and 3.2 times those measured with infrared light (ZnO's by Zu et al., arXiv:2304.14532), and a smaller entry was far rougher."}, "notes": ["The response has local fields but no excitons, and keeps r²SCAN's own gap, which is about 1.3 eV on its k-mesh, though a mesh can miss the band edges.", "d is half of χ⁽²⁾, in Voigt's notation with x along a and z along c. Symmetry, and Kleinman's at low frequency, gives the entries that aren't listed, and all change sign in the inverted crystal.", "A powder's d is Kurtz and Perry's root mean square over orientations, which ignores phase matching. The largest d is a size, without its sign.", "The remaining notes are on the crystal's structure and ground state.", "r²SCAN puts Cu's and Ag's filled d levels too high, so such a compound's gap is typically 0.6 to 1.1 eV too narrow, and can close."], "values": {"powder_d_pm_per_V": 20.7, "largest_d_with_pump_and_harmonic_polarised_alike_pm_per_V": 29.9, "light_polarised_for_that_d": "at θ = 61° from z and φ = 30° from x", "d_pm_per_V": {"d31": -18.3, "d22": 13.7, "d33": -3.39}, "refractive_indices_for_light_polarised": {"across c": 2.834, "along c": 2.822}, "miller_ratio_pm_per_V": 0.06}, "structure": {"cell": {"a": 3.856, "c": 20.85}, "sites": [["Ag", "3a", 0, 0, 0], ["Sc", "3a", 0, 0, 0.1557], ["Se", "3a", 0, 0, 0.4111], ["S", "3a", 0, 0, 0.8835]], "relaxed_in": "r²SCAN", "starting_structure": "a calculated one, made by putting other elements into a structure from the Materials Project or the Crystallography Open Database and relaxing it with the learned potential PET-OMat"}, "ground_state": {"method": "r²SCAN", "program": "dft", "energy_above_hull_meV_per_atom": 16, "magnetic_order": "none"}, "notes_on_the_results": {"notes": ["Miller's ratio is the powder's d over the cube of the mean linear susceptibility. The run bounds its own numerical error at 0.07 pm/V in an entry of d."]}, "run_times": {"this_property": ["r²SCAN DFPT Raman tensors and χ⁽²⁾ with their ground state (4 atoms, 6×6×6 k-mesh, 12×12×12 k-mesh for the density and further k-points of its own for the field's response): 7 s on one H100 GPU."]}}